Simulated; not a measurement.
{"formula": "Fr2SnO3", "space_group": "Cmcm", "property": "spin–orbit splittings at the band edges", "method": {"name": "r²SCAN with spin–orbit coupling", "program": "dft", "known_error": "In our tests on 11 semiconductors with no atom heavier than tellurium, r²SCAN's split-off energies were typically 5% under the measured ones (in Carrier and Wei, arXiv:cond-mat/0403409), while its gaps are usually too narrow, and its spin splittings have had only one test against measurement (Sakano et al., arXiv:1205.3005)."}, "notes": ["The bands, and so the gap, were made self-consistent with spin–orbit coupling, with no atom moved.", "The crystal has an inversion, which with time reversal keeps every level twofold, so no band's spins are split.", "The remaining notes are on the crystal's structure and ground state.", "Nearly all the compounds of Fr from which the hull is built are copies of like elements' compounds, so a missing competing phase is likelier than usual.", "The gap in r²SCAN is typically 20 to 30% too narrow, by our tests."], "structure": {"cell": {"a": 11.582, "b": 7.971, "c": 5.867}, "sites": [["Fr", "8g", 0.1618, 0.1495, 0.25], ["Sn", "4c", 0, 0.5807, 0.25], ["O", "4c", 0, 0.8255, 0.25], ["O", "8e", 0.3853, 0, 0]], "relaxed_in": "r²SCAN", "starting_structure": "a guess, made by putting other elements into another crystal's structure, with its cell estimated from like compounds, by learned potentials and a fit to DFT's volumes"}, "values": {"r²SCAN_gap_without_the_coupling_eV": 2.84, "r²SCAN_gap_with_the_coupling_eV": 2.82, "valence_top_at": "Γ", "conduction_bottom_at": "Γ", "valence_spin_splitting_meV": 0, "valence_spin_splitting_coefficient_α_eV_Å": 0, "conduction_spin_splitting_meV": 0, "conduction_spin_splitting_coefficient_α_eV_Å": 0}, "ground_state": {"method": "r²SCAN", "program": "dft", "energy_above_hull_meV_per_atom": 0, "magnetic_order": "none"}, "notes_on_the_results": {"notes": ["Without the coupling, neither edge is a threefold level that lies clear of the other bands, so no split-off energy is given."]}, "run_times": {"this_property": ["r²SCAN+SOC single point with band energies (12 atoms, 36 k-points, with a search for the band edges over many further k-points): 5.6 min on 16 vCPUs (Intel Xeon)."]}}